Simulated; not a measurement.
{"formula": "Cu3B7O13Cl", "space_group": "F-43c", "property": "magnetic ground state among collinear orders", "method": {"name": "r²SCAN+U (U = 3 eV on Cu)", "program": "dft", "known_error": "It can choose the wrong order, or give one to a crystal that really has none, and on three antiferromagnets of divalent Cu in our tests, r²SCAN with a U made the strongest coupling 1.3 to 1.9 times the measured one. Its competing phases and elements may have used any of our builds. Put on one zero, their energies agreed within 0.13 meV per atom in nine of ten, but about one magnetic run in fifty ended in another state."}, "notes": ["The moments are spins alone, and a site's is that within a sphere whose radius is about 0.4 of its atom's shortest bond.", "A label such as O2 counts that element's sites, in the structure's order.", "In our tests on ten oxides and oxychlorides of divalent Cu, the gap in r²SCAN with a U missed measured ones by 0.4 eV on average, and was from 1.0 too narrow to 0.4 too wide."], "caution": "Some of these results are doubtful; see the notes after them.", "structure": {"cell": {"a": 11.93}, "sites": [["Cu", "24c", 0, 0.25, 0.25], ["B", "24d", 0.25, 0, 0], ["B", "32e", 0.0811, 0.0811, 0.0811], ["O", "8a", 0, 0, 0], ["O", "96h", 0.0174, 0.0994, 0.1804], ["Cl", "8b", 0.25, 0.25, 0.25]], "relaxed_in": "r²SCAN+U (U = 3 eV on Cu)", "starting_structure": "a calculated one from the Materials Cloud three-dimensional crystals database, as copied in the data set Massive Atomic Diversity"}, "values": {"magnetic_order": "antiferromagnetic", "kind_of_order_is_decided_in_this_method": true, "net_moment_μB_per_formula_unit": 0.0, "site_moments_μB": {"Cu": [0.77, -0.77], "O2": [0.04, -0.04]}, "list_of_orders": [{"order": "the ground state's order (spins opposed in half of the Cu–Cu pairs at 4.22 Å, all of the other Cu–Cu pairs at 5.97 Å and all of the bridged Cu–Cu pairs at 5.97 Å)", "energy_meV_per_magnetic_atom": -5.0}, {"order": "spins opposed in 2/3 of the Cu–Cu pairs at 4.22 Å, 2/3 of the other Cu–Cu pairs at 5.97 Å and none of the bridged Cu–Cu pairs at 5.97 Å", "energy_meV_per_magnetic_atom": -3.2}, {"order": "spins opposed in half of the Cu–Cu pairs at 4.22 Å, 2/3 of the other Cu–Cu pairs at 5.97 Å and 2/3 of the bridged Cu–Cu pairs at 5.97 Å", "energy_meV_per_magnetic_atom": -3.2}, {"order": "parallel spins", "energy_meV_per_magnetic_atom": 0}]}, "ground_state": {"method": "r²SCAN+U", "program": "dft", "energy_above_hull_meV_per_atom": 0}, "notes_on_the_results": {"notes": ["By their coarse meshes of k-points, the list's energies can be several meV off.", "Spins are opposed in half of the Cu–Cu pairs at 4.22 Å and in all at 5.97 Å. The spins form alternating (111) layers, 3.4 Å apart. The pairs that Cl bridges at over 140° are Cu–Cl–Cu at 5.97 Å (180°), all opposed.", "This is the lowest state found from 11 collinear starts. The list's distances and energies, per Cu, are from rougher runs with fewer k-points, on the structure relaxed from parallel spins. With the full k-points, and relaxed only where that promised a gain, this state lies 5.0 meV per Cu below parallel spins. Relaxing this order promised next to no gain, so its structure is the one to which the parallel start relaxed. In rougher runs, whose k-points may differ, another magnetic order lies only 1.8 meV per Cu above the one that is given, and has a gap in r²SCAN+U that is about 0.4 eV narrower. The list leaves out further states, from −2.5 up.", "The electrons with a U may settle in several states, and this is the lowest that a search found in this cell."]}}